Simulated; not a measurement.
{"step": "Ir(EtCp)(cod)* → Ir(EtCp)* + cod*", "covered_by": "O*, 14 in the cell, or 7.7 a nm²", "abbreviations": {"EtCp": "ethylcyclopentadienyl, C7H9", "cod": "1,5-cyclooctadiene, C8H12"}, "face": "Ir(211)", "about": "Part of a network of reactions for the thermal atomic layer deposition of Ir on itself. The slab was cut from the crystal at rev-vdW-DF2's lattice (a = 3.859 Å), and is 8.5 Å thick, with its lowest 50% of atoms held. It has (111) terraces three atoms wide, between (100) steps. In rev-vdW-DF2's tests of this slab with Cl, CO and an adatom, a finer k-mesh than the energies' moved an energy of adsorption by up to 0.008 eV (0.4%), a wider cell (where the site was the same) by 0.009 eV (0.5%), and more held layers by 0.02 eV (1.2%), where the percentages are of those energies' mean size.", "method": "Plane-wave PAW DFT in our DFT code. rev-vdW-DF2 made the structures and vibrations, from starts that learned potentials proposed, and r²SCAN+rVV10, optB88-vdW and RPBE are single points on those structures. optB88-vdW is close kin to rev-vdW-DF2, so their agreement shows little. RPBE has no dispersion, so it binds large fragments too weakly, to the slab and to each other. A star marks what is adsorbed. Energies are electronic, with no zero-point energy unless they say so. PET-MAD ran with D3 dispersion. The slab is Ir120, with its lowest 60 atoms held, in a cell of 1.82 nm² by 30 Å, with a dipole correction. Its k-mesh is 2×2 shifted for structures and 2×2 shifted for energies, which are extrapolated from a Gaussian smearing of 0.2 eV. Each energy had a search for lower electronic states. rev-vdW-DF2's also tested for a magnet, and the other methods have spin only where it found one. In a bond or a structure the slab's atoms are marked (s) and the layer's (l), and z is from the slab's highest atom under the layer alone. Atoms count as bonded within 1.22 times the sum of their covalent radii plus 0.1 Å, and hollows of different stacking aren't told apart. Wavenumbers are with the slab held still, so by the reduced mass the stretch of a bond to one of its atoms is too low, by up to about half where that atom is much the lighter. The layer is held still too, so the stretch of a heavy atom's bond to one of its light atoms can be several times too low. The layer's copies are spectators, and whatever the equation names is added to them. Every structure has that same count, which stay whole on the slab but are arranged anew, and its energy is taken against the layer alone, as its own search arranged it, which needn't be the lowest way. What is added can squeeze the spectators into the rest of a small cell, which can cost more than on a wide face at this coverage. Only a metal atom that is added, bare or in a complex, may bond to spectators, and not if one of its ligands is their like. Any other bond to one counts as another species, and so as another step. Whether such a layer would form, or last at a process's temperature, isn't tested here. Each reactant and product is at its lowest found, in a cell of its own with the whole layer. But Ir(EtCp)(cod)* was sought by landing the free molecule, so a lower form may lie behind a barrier. A path may pass through such a form, and the values still count from the given one.", "the_layer_alone_in_rev-vdW-DF2": {"copies_by_their_bonds": {"O to 2 Ir": 10, "O to 3 Ir": 4}}, "search": "The learned potential PET-MAD began 64 scans, tried tops in 144 further arrangements of the spectators, and refined the lowest. A further search put DFT's top on the clean face among the spectators. DFT tried only the lowest few paths, and a lower one may exist. Moves between sites, of the spectators too, are taken to be faster than the step.", "known_errors": ["Against 15 barriers of small molecules on Ru, Rh, Ir and NiAl, derived from measurements (three are those of functionals that match molecular beams, one of them RPBE), the mean absolute error was 0.41 eV (46% of the mean size) in rev-vdW-DF2, 0.50 (55%) in r²SCAN+rVV10, 0.35 (39%) in optB88-vdW and 0.16 (18%) in RPBE. On average rev-vdW-DF2 put the 7 from the gas 0.56 eV (77%) too low, the 5 splittings on the surface 0.29 eV (31%) too low and the 3 recombinations 0.28 eV (22%) too high. In rev-vdW-DF2, 29 differences between them of over 0.2 eV (0.87 on average) were 58% off, and 86% had the right sign. So rev-vdW-DF2 missed our pass mark (0.2 eV and 25%, with differences under 50% off and 85% right in sign). RPBE met it. Trends between faces are barely tested. No measured case had a halogen, a precursor or a large ligand, or was on Mo or a silicide.", "In all 26 whole reactions that were checked against tabulated enthalpies (of metal halides, carbonyls and RuO₄), all four methods put the way from the gaseous precursor to the film too far uphill, by a mean 1.6 to 1.9 eV a molecule (47% to 57% of the mean size). Their spread doesn't show this error, and how it's shared among the steps is unknown.", "That check is of clean faces. Among spectators only two values were checked, water's binding among O on Ru and CO's barrier to burning among O on Rh (with 0.44 of a layer, against the measured 0.5), and the mean absolute error was 0.18 eV (20% of the mean size) in rev-vdW-DF2, 0.33 (37%) in r²SCAN+rVV10, 0.18 (21%) in optB88-vdW and 0.27 (30%) in RPBE. These are too few for a pass.", "A lower arrangement may exist. A fragment that is no step's reactant has seldom had such a start.", "Of 161 random states and tops on covered faces, a search twice as long from another seed found one lower by over 0.1 eV for 29 (18%), by 1.12 eV at most, and only a higher one for 25. It found one for 1 of the 2 that had none.", "In 14 random cases with no spin in the narrower cells, VASP's r²SCAN+rVV10 gave the saddles' heights over their two ends within 0.008 eV of this program's on average (1.0% of their mean size), and 0.04 eV at worst."], "outcome": "The top is a saddle that was converged on DFT's forces, with a negative curvature along its mode. DFT relaxations from its two sides gave the structures before and after it. Those could stop at 0.05 eV/Å, so either may be a shelf and no true minimum.", "top_above_the_reactants_eV": {"covered": {"rev-vdW-DF2": 1.42, "r²SCAN+rVV10": 1.27, "optB88-vdW": 1.18, "RPBE": 1.66, "range": "0.48 eV, 35% of their mean size (0.24 eV without RPBE)"}}, "top_above_the_free_molecule_eV": {"covered": {"rev-vdW-DF2": -0.91, "r²SCAN+rVV10": -1.46, "optB88-vdW": -1.42, "RPBE": 1.29, "range": "2.75 eV, 217% of their mean size (0.55 eV without RPBE)", "signs": "differ, but only by RPBE's"}, "clean": {"rev-vdW-DF2": -3.59, "r²SCAN+rVV10": -4.28, "optB88-vdW": -3.56, "RPBE": -0.29}}, "rise_of_the_top_from_the_clean_face_eV": {"r²SCAN+rVV10": 2.82, "optB88-vdW": 2.14, "RPBE": 1.57, "signs": "agree"}, "rates": {"about": "By transition-state theory, at kT/h over the highest in free energy of the top and the two sides, with no tunnelling, diffusion or count of equivalent paths. Where two fragments meet, a constant is per site, and is to be multiplied by both coverages. The adsorbate's atoms vibrate harmonically on a rigid slab, with imaginary modes and those under 50 cm⁻¹ raised to that, which understates the entropy of what is loosely bound. They leave out the layer's own vibrations and the entropy of its arrangements. The products apart have no energy here, so no rise to them is counted.", "°C": [200, 300, 400], "forward": {"rev-vdW-DF2_zero_point_change_to_the_top_eV": -0.04, "rev-vdW-DF2_prefactor_over_the_top_at_300_°C_per_s": "4.8e+13", "log10_rate_constant_per_s": {"rev-vdW-DF2": [-1.1, 1.6, 3.4], "r²SCAN+rVV10": [0.5, 2.9, 4.6], "optB88-vdW": [1.4, 3.6, 5.2], "RPBE": [-3.6, -0.5, 1.6], "range": [5.0, 4.1, 3.6], "range_without_RPBE": [2.5, 2.0, 1.8]}}, "from_the_gas": {"about": "Of an ideal gas that is trapped at every collision, and then either leaves or takes this step, on 15 sites a nm². It assumes a free way to where the path begins, which may be a ready hole in the layer, so the real chance may be orders of magnitude lower.", "collisions_per_site_and_s_at_10_Pa": [4100.0, 3700.0, 3400.0], "log10_chance_per_collision_if_the_way_in_is_free": {"rev-vdW-DF2": [0.0, 0.0, 0.0], "r²SCAN+rVV10": [0.0, 0.0, 0.0], "optB88-vdW": [0.0, 0.0, 0.0], "RPBE": [-18.9, -16.3, -14.4], "range": [18.9, 16.3, 14.4], "range_without_RPBE": [0.0, 0.0, 0.0]}}}, "in_rev-vdW-DF2": {"apart": {"Ir(EtCp)(cod)*": "C to 1 Ir"}, "along_the_path": {"before": {"eV_against_the_top_on_the_structures_mesh": -0.25, "parting_Ir1–C18_Å": 2.28, "bonded": "no bond to the slab; Ir to a spectator's O (×2)"}, "top": {"eV_against_the_top_on_the_structures_mesh": 0.0, "parting_Ir1–C18_Å": 2.81, "bonded": "no bond to the slab; Ir to a spectator's O (×2)"}, "after": {"eV_against_the_top_on_the_structures_mesh": -0.5, "parting_Ir1–C18_Å": 4.23, "bonded": "no bond to the slab; Ir to a spectator's O (×3)"}}, "at_the_top": {"bonds_to_the_slab_Å": "none, and the nearest contact is 2.38 Å", "own_bonds_Å": {"C2–C6": 1.53, "Ir1–C9": 2.19, "C6–C9": 1.5, "Ir1–C10": 2.13, "C9–C10": 1.45, "Ir1–C12": 2.12, "C10–C12": 1.45, "Ir1–C14": 2.14, "C12–C14": 1.43, "Ir1–C16": 2.16, "C9–C16": 1.43, "C14–C16": 1.45, "C18–C20": 1.36, "C20–C22": 1.49, "C22–C25": 1.54, "C25–C28": 1.51, "C28–C30": 1.34, "C30–C32": 1.5, "C18–C35": 1.51, "C32–C35": 1.54}, "bader_charge_e": 1.44, "bader_charges_e": {"Ir1": 0.91, "C2": 0.02, "C6": 0.07, "C9": -0.05, "C10": -0.06, "C12": -0.05, "C14": -0.08, "C16": -0.08, "C18": -0.07, "C20": -0.02, "C22": 0.02, "C25": 0.04, "C28": -0.04, "C30": -0.04, "C32": 0.04, "C35": 0.05}, "work_function_eV": {"the_layer_alone": 6.82, "with_it": 4.71}, "wavenumbers_cm-1": "55i 43 48 50 53 63 72 87 92 96 103 124 135 154 160 224 234 255 261 289 297 323 359 397 419 444 450 553 560 566 606 616 658 706 715 764 768 776 809 849 853 854 876 884 896 918 919 955 967 979 984 992 997 1012 1031 1033 1045 1049 1061 1089 1120 1153 1188 1209 1216 1228 1246 1248 1250 1292 1295 1306 1329 1335 1340 1342 1351 1369 1371 1391 1393 1408 1419 1423 1435 1445 1453 1455 1581 1655 2608 2908 2909 2926 2937 2943 2945 2949 2965 2967 3017 3019 3028 3028 3038 3055 3058 3121 3141 3151 3161", "to_the_nearest_spectators_Å": ["Ir1–O(l) 2.06", "Ir1–O(l) 2.09", "H11–O(l) 2.08"], "structure_Å": "Ir1 0.00 0.00 2.88; C2 3.03 -2.33 2.68; H3 3.80 -1.64 2.28; H4 3.49 -3.32 2.76; H5 2.22 -2.40 1.94; C6 2.51 -1.86 4.03; H7 1.83 -2.61 4.47; H8 3.35 -1.76 4.74; C9 1.81 -0.54 4.00; C10 2.05 0.55 3.08; H11 2.75 0.54 2.25; C12 1.19 1.66 3.43; H13 1.12 2.61 2.89; C14 0.40 1.27 4.56; H15 -0.35 1.87 5.06; C16 0.78 -0.09 4.89; H17 0.34 -0.70 5.68; C18 -2.17 -1.09 4.29; H19 -1.93 -0.19 4.88; C20 -2.96 -0.86 3.21; H21 -3.13 0.18 2.94; C22 -3.74 -1.84 2.40; H23 -3.17 -2.07 1.46; H24 -4.64 -1.31 2.04; C25 -4.17 -3.17 3.06; H26 -5.12 -3.45 2.61; H27 -4.40 -2.97 4.12; C28 -3.22 -4.33 2.90; H29 -3.63 -5.18 2.36; C30 -1.94 -4.43 3.30; H31 -1.41 -5.35 3.02; C32 -1.10 -3.47 4.08; H33 -0.38 -2.98 3.39; H34 -0.47 -4.08 4.76; C35 -1.80 -2.40 4.94; H36 -2.71 -2.84 5.39; H37 -1.15 -2.18 5.80; O(l) -1.26 0.88 1.50; O(l) -0.31 -1.45 1.40; O(l) 2.41 0.34 0.20"}}, "notes": ["Ir(EtCp)(cod)* is bound differently on the clean face (Ir to 5 Ir; C to 1 Ir (×5)), so the two faces' values are of unlike states.", "The two faces' tops are bound in unlike ways, so their difference includes a change of path."], "doubts": ["The barrier to getting through the layer from the gas has no estimate here, and may be what limits this step."], "notes_on_the_results": {"doubts": ["Ir(EtCp)(cod)* on the clean face has a ring that lies on the slab, and holds its Ir by only one carbon, so it's well on the way to splitting."]}, "run_times": ["a search for a fragment's layers with the learned potential PET-MAD (158 atoms): 4,424 s on 16 vCPUs (AMD EPYC).", "anneals by molecular dynamics, and relaxations with a learned potential, and not DFT (134 atoms): 85 s on one shared H100.", "relaxations with a learned potential, and not DFT (134 atoms): 1 s on one shared H100.", "rev-vdW-DF2 relaxation of a slab in our DFT code, 4 runs (134 atoms): 183 to 268 s each on 16 vCPUs (AMD EPYC, Intel Xeon).", "rev-vdW-DF2 single point on a slab in our DFT code, with a search for lower electronic states, 3 runs (134 atoms): 190 to 1,810 s each on 16 vCPUs (AMD EPYC, Intel Xeon).", "a search for a fragment's poses with the learned potential PET-MAD (157 atoms): 911 s on 16 vCPUs (AMD EPYC).", "a search for a step's saddles with the learned potential PET-MAD, 3 runs (157 to 171 atoms): 2,822 to 10,130 s each on 16 vCPUs (AMD EPYC).", "a search for a fragment's poses among spectators with the learned potential PET-MAD (171 atoms): 854 s on 16 vCPUs (AMD EPYC).", "rev-vdW-DF2 search for a saddle and its ends in our DFT code, with the learned potential PET-MAD choosing the steps (171 atoms): 4,490 s on 16 vCPUs (AMD EPYC).", "r²SCAN+rVV10 single point on a slab in our DFT code, with a search for lower electronic states, 2 runs (134 to 171 atoms): 558 to 916 s each on 16 vCPUs (Intel Xeon).", "optB88-vdW single point on a slab in our DFT code, with a search for lower electronic states, 2 runs (134 to 171 atoms): 206 to 395 s each on 16 vCPUs (AMD EPYC, Intel Xeon).", "RPBE single point on a slab in our DFT code, with a search for lower electronic states, 2 runs (134 to 171 atoms): 120 to 140 s each on 16 vCPUs (AMD EPYC, Intel Xeon).", "a run of our DFT code that needed more memory (171 atoms): 479 s on 16 vCPUs (AMD EPYC).", "rev-vdW-DF2 single point on a slab in our DFT code, with a search for lower electronic states (171 atoms): 360 s on 32 vCPUs (AMD EPYC).", "rev-vdW-DF2 force constants of an adsorbate by finite differences in our DFT code, 7 runs (171 atoms): 1,488 to 5,647 s each on 16 vCPUs (AMD EPYC, Intel Xeon)."]}